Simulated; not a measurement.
{"material": "amorphous SiO₂/largely crystalline HfO₂ with an oxide layer of 50% Be and 50% Sn", "family": "dipole layers between amorphous silica and largely crystalline hafnia", "design": {"dopant": "Sn", "codopant": "Be", "share": 50}, "added_cations_1e14_per_cm2": {"Be": 3.63, "Sn": 3.63}, "method": "Learned potentials made this structure. NEP89 quenched the two films, and PET-MAD relaxed them, and then, with every mass set to 25 u, melted the middle of the stack at 5000 K, held it at 3200 K for 4.5 ps, cooled it to 1400 K in 9 ps and then to 100 K, and relaxed it. r²SCAN at 500 eV (PAW, Γ point, dipole correction) then relaxed it for up to 12 steps, towards 0.12 eV/Å. Atoms tagged 0 stayed where the potentials put them, and those tagged 2 moved as one body. The undoped stacks' and crystalline oxides' values were calculated beforehand in the DFT code, with the same PAW files. A threshold shift is the vacuum step of a blank, which is the same stack with a layer of HfO₂, less this stack's.", "check_against_measurements": "This method missed its check: for six elements, differences between mean shifts were 0.32 V off, where 0.25 was allowed and predicting no change gives 0.44. That supports a large change's direction, and not its size. The other quantities are unchecked. No measured shift was compared for Be. No measured shift was compared for Sn.", "limits": "There is no silicon channel, gate metal or fixed charge, and the layer was put at the interface by hand. The potentials have no explicit long-range electrostatics. PET-MAD's energies favour large dipoles more than r²SCAN's do, so it probably exaggerates differences between layers. The slab's free faces can set its gap. The melt's height is fixed by an assumed volume for each oxide, which the added thickness mostly repeats.", "note": "This is one small glass. Its step scatters from glass to glass by 0.6 to 1.2 V, depending on the layer, so only the mean of many is a prediction. A state's shares are as the DFT code divides it among the atoms, and another division would give other shares.", "zero_of_the_shifts": "The blank only adds HfO₂ to HfO₂, which should shift nothing, yet its vacuum step lies 0.26 ± 0.05 V from that of the stack with no layer, for an unknown cause. So the zero of these shifts is unsure by about that much, and those from the blank were mostly more negative than the measured ones.", "threshold_shift_of_all_cells_V": {"mean": -0.002, "standard_error": 0.074, "cells": 120, "mean_from_the_stack_with_no_layer": 0.257}, "r2SCAN": {"vacuum_step_hafnia_less_silica_eV": -1.605, "slab_gap_eV": 2.912, "highest_filled_state_shares": {"O": 0.95, "Si": 0.02, "Hf": 0.01, "Sn": 0.01, "Be": 0.02}, "lowest_empty_state_shares": {"O": 0.56, "Si": 0.02, "Hf": 0.04, "Sn": 0.33, "Be": 0.04}, "threshold_shift_V": 0.08, "largest_force_left_eV_per_angstrom": 0.092, "dopants": {"Be": {"effective_coordination_number": 2.69, "oxygen_bond_angstrom": 1.561, "share_of_its_oxygens_on_Si": 0.5, "share_of_its_oxygens_on_Hf": 0.33}, "Sn": {"effective_coordination_number": 4.6, "oxygen_bond_angstrom": 2.009, "share_of_its_oxygens_on_Si": 0.38, "share_of_its_oxygens_on_Hf": 0.44}}, "Si_O_Si_bridges": 43, "oxygens_on_one_Si": 10, "O_O_bonds": 0}, "structure_from_the_learned_potentials": {"cell_angstrom": [10.5, 10.5, 28.0], "elements": "O Si Si O O O Si O O O O Si O Si Si O Si Si O O O Si Si O O O O O O O O O Si O O O Si Si O O O Si O O O O Si O Si O Si O O O O Si O O Si Si O O Si Si O O Si O Si O O O Hf O O Hf O O Hf O O O Hf Hf Hf O O Hf O O Hf O O Hf O O O Hf O O O O O O Hf Hf O O O O O O O O O O O Hf Hf O O O O O O Hf Hf O O Hf O O Hf Hf Hf O O O O Hf O Hf Hf Hf O O O Sn O Sn Be O O Be O Be Sn O O O O O Be Sn", "tags": "11011110011110101111101110110111100101000000001100000110011111001001000012212211222112212211122211111112211121121222122111212212221122222111122111111111111111111111", "positions_angstrom": [[1.818, 2.562, 9.01], [1.645, 8.13, 9.214], [0.545, 3.571, 8.604], [0.156, 2.446, 12.077], [10.492, 4.162, 10.013], [8.49, 3.971, 11.809], [4.227, 4.014, 12.148], [4.433, 6.752, 5.017], [5.133, 9.379, 5.513], [8.419, 9.157, 9.915], [4.85, 5.506, 9.236], [9.212, 7.823, 10.424], [6.942, 7.502, 15.328], [8.955, 9.348, 6.653], [5.246, 9.828, 11.929], [5.259, 4.156, 5.073], [4.074, 5.75, 14.367], [10.135, 0.907, 11.832], [0.874, 10.326, 12.063], [7.053, 1.669, 14.657], [6.698, 6.064, 11.776], [8.358, 6.497, 7.907], [2.35, 10.215, 11.369], [5.811, 3.67, 12.017], [3.374, 3.725, 10.811], [4.256, 7.725, 7.454], [8.764, 6.576, 9.458], [8.825, 0.62, 12.697], [6.817, 6.023, 7.831], [3.757, 2.855, 13.28], [8.176, 5.237, 14.502], [5.986, 8.572, 12.762], [5.69, 0.665, 9.199], [9.848, 2.943, 7.629], [9.446, 10.3, 7.867], [4.587, 1.862, 9.415], [4.066, 5.213, 5.451], [3.112, 2.354, 9.971], [5.896, 3.523, 7.483], [5.955, 1.586, 5.558], [10.474, 4.151, 5.34], [6.244, 3.152, 5.937], [1.408, 8.662, 7.69], [2.59, 8.597, 5.45], [10.284, 9.016, 5.728], [8.441, 7.936, 7.227], [7.042, 4.568, 11.367], [9.784, 0.898, 10.226], [6.064, 0.06, 6.171], [7.864, 3.404, 5.751], [1.165, 8.214, 6.157], [2.559, 4.74, 5.003], [1.379, 4.453, 7.506], [7.303, 0.96, 9.265], [2.72, 1.23, 11.034], [1.242, 4.994, 5.955], [0.971, 6.608, 5.986], [2.543, 6.76, 9.097], [10.101, 3.908, 11.6], [8.718, 0.12, 9.302], [5.43, 9.98, 10.325], [7.006, 4.196, 9.773], [9.262, 3.897, 6.415], [3.867, 6.323, 8.244], [2.403, 9.296, 10.039], [5.434, 0.229, 7.671], [4.122, 8.143, 5.856], [0.308, 7.894, 10.096], [6.134, 4.733, 8.544], [9.126, 5.378, 7.057], [7.634, 10.082, 6.014], [3.843, 5.244, 7.05], [3.919, 2.235, 17.779], [5.573, 7.631, 21.18], [5.571, 10.354, 20.987], [0.022, 2.63, 17.094], [9.072, 7.63, 21.179], [7.324, 5.145, 22.942], [0.498, 7.255, 17.359], [7.247, 6.295, 19.296], [9.075, 10.354, 20.987], [0.322, 2.704, 22.991], [9.072, 3.852, 22.568], [8.98, 5.004, 18.833], [7.267, 2.356, 17.708], [3.821, 5.145, 22.942], [9.07, 2.38, 21.179], [3.756, 7.408, 17.688], [3.821, 7.953, 22.994], [7.322, 2.703, 22.997], [9.156, 10.371, 18.879], [0.43, 0.919, 19.262], [3.892, 7.28, 14.995], [9.074, 9.101, 22.57], [0.323, 7.953, 22.993], [0.323, 10.396, 22.944], [0.313, 6.207, 19.265], [1.996, 4.693, 18.899], [7.454, 9.086, 18.533], [9.063, 1.15, 17.302], [3.857, 8.918, 19.087], [0.276, 6.944, 15.419], [5.585, 3.471, 17.395], [0.321, 5.146, 22.942], [2.073, 3.851, 22.568], [7.132, 7.412, 17.456], [3.826, 6.241, 19.364], [5.493, 6.219, 17.418], [7.322, 10.394, 22.944], [5.962, 0.652, 12.623], [8.788, 3.703, 17.152], [9.074, 5.105, 20.984], [0.3, 3.77, 15.359], [2.073, 10.354, 20.987], [5.573, 5.105, 20.986], [5.573, 2.38, 21.181], [7.338, 1.032, 19.338], [5.573, 3.852, 22.569], [7.322, 6.516, 21.468], [1.525, 1.349, 15.124], [0.148, 3.716, 18.826], [2.151, 6.025, 17.437], [2.073, 2.379, 21.179], [5.547, 5.253, 14.691], [3.822, 2.704, 22.994], [3.822, 1.265, 21.47], [5.537, 4.852, 18.918], [7.323, 7.953, 22.996], [2.071, 5.105, 20.985], [2.073, 9.101, 22.569], [0.009, 8.978, 18.461], [3.791, 3.721, 19.191], [0.321, 6.515, 21.467], [5.573, 9.101, 22.57], [0.321, 1.265, 21.469], [2.072, 7.631, 21.177], [3.822, 10.395, 22.945], [5.657, 0.985, 17.412], [4.296, 10.372, 14.872], [2.048, 10.017, 18.779], [3.878, 0.955, 19.386], [7.321, 1.265, 21.47], [3.822, 6.516, 21.468], [5.561, 10.097, 18.806], [8.963, 6.539, 17.408], [3.645, 9.704, 12.265], [3.852, 5.472, 12.751], [2.22, 3.16, 14.864], [0.28, 4.975, 12.637], [10.051, 5.442, 14.426], [2.864, 0.675, 15.695], [2.068, 3.173, 17.344], [2.108, 8.534, 17.297], [7.224, 7.404, 12.166], [3.869, 2.179, 15.687], [7.53, 1.009, 13.307], [5.32, 8.642, 14.887], [2.834, 4.975, 15.06], [7.328, 3.741, 19.202], [5.346, 8.743, 17.031], [8.714, 7.655, 11.929], [2.701, 0.539, 17.241], [6.896, 5.922, 14.78], [5.158, 1.663, 14.252]]}, "structure_after_r2SCAN": {"cell_angstrom": [10.5, 10.5, 28.0], "elements": "O Si Si O O O Si O O O O Si O Si Si O Si Si O O O Si Si O O O O O O O O O Si O O O Si Si O O O Si O O O O Si O Si O Si O O O O Si O O Si Si O O Si Si O O Si O Si O O O Hf O O Hf O O Hf O O O Hf Hf Hf O O Hf O O Hf O O Hf O O O Hf O O O O O O Hf Hf O O O O O O O O O O O Hf Hf O O O O O O Hf Hf O O Hf O O Hf Hf Hf O O O O Hf O Hf Hf Hf O O O Sn O Sn Be O O Be O Be Sn O O O O O Be Sn", "tags": "11011110011110101111101110110111100101000000001100000110011111001001000012212211222112212211122211111112211121121222122111212212221122222111122111111111111111111111", "positions_angstrom": [[1.799, 2.508, 8.944], [1.654, 8.092, 9.191], [0.545, 3.571, 8.604], [0.31, 2.341, 12.06], [10.507, 4.114, 10.013], [8.526, 3.635, 11.737], [4.282, 3.798, 12.028], [4.433, 6.752, 5.017], [5.133, 9.379, 5.513], [8.401, 9.129, 9.905], [4.856, 5.512, 9.242], [9.227, 7.809, 10.404], [7.02, 7.081, 14.991], [8.955, 9.348, 6.653], [5.369, 9.704, 11.85], [5.259, 4.156, 5.073], [4.133, 5.411, 14.224], [10.262, 0.8, 11.866], [0.996, 10.216, 12.063], [7.12, 1.429, 14.757], [6.893, 5.799, 12.055], [8.358, 6.497, 7.907], [2.444, 10.129, 11.317], [5.856, 3.438, 11.871], [3.37, 3.63, 10.718], [4.256, 7.725, 7.454], [8.786, 6.561, 9.45], [9.025, 0.521, 12.833], [6.817, 6.023, 7.831], [3.844, 2.591, 13.124], [8.188, 4.725, 14.521], [6.04, 8.369, 12.6], [5.737, 0.653, 9.181], [9.848, 2.943, 7.629], [9.446, 10.3, 7.867], [4.618, 1.825, 9.39], [4.066, 5.213, 5.451], [3.105, 2.274, 9.873], [5.896, 3.523, 7.483], [5.955, 1.586, 5.558], [10.474, 4.151, 5.34], [6.244, 3.152, 5.937], [1.408, 8.662, 7.69], [2.59, 8.597, 5.45], [10.284, 9.016, 5.728], [8.441, 7.936, 7.227], [7.122, 4.366, 11.375], [9.812, 0.804, 10.284], [6.064, 0.06, 6.171], [7.864, 3.404, 5.751], [1.165, 8.214, 6.157], [2.559, 4.74, 5.003], [1.379, 4.453, 7.506], [7.346, 0.968, 9.259], [2.722, 1.14, 10.921], [1.242, 4.994, 5.955], [0.971, 6.608, 5.986], [2.516, 6.708, 9.066], [10.14, 3.755, 11.569], [8.74, 0.092, 9.313], [5.516, 9.93, 10.262], [7.057, 4.234, 9.753], [9.262, 3.897, 6.415], [3.867, 6.323, 8.244], [2.494, 9.195, 10.011], [5.434, 0.229, 7.671], [4.122, 8.143, 5.856], [0.314, 7.92, 10.076], [6.134, 4.733, 8.544], [9.126, 5.378, 7.057], [7.634, 10.082, 6.014], [3.843, 5.244, 7.05], [4.03, 1.748, 17.562], [5.709, 7.09, 20.898], [5.708, 9.813, 20.704], [0.176, 2.077, 16.834], [9.209, 7.089, 20.896], [7.461, 4.603, 22.659], [0.638, 6.798, 17.158], [7.389, 5.77, 19.008], [9.211, 9.813, 20.705], [0.458, 2.162, 22.709], [9.209, 3.31, 22.286], [9.113, 4.438, 18.548], [7.384, 1.836, 17.304], [3.958, 4.604, 22.659], [9.207, 1.839, 20.896], [3.895, 6.924, 17.425], [3.958, 7.412, 22.711], [7.458, 2.162, 22.714], [9.272, 9.874, 18.595], [0.551, 0.428, 18.979], [4.004, 6.924, 14.885], [9.21, 8.559, 22.288], [0.46, 7.412, 22.711], [0.46, 9.854, 22.662], [0.446, 5.689, 19.007], [2.13, 4.21, 18.626], [7.623, 8.555, 18.222], [9.203, 0.601, 16.988], [4.01, 8.412, 18.826], [0.355, 6.648, 15.216], [5.675, 2.966, 17.099], [0.458, 4.604, 22.659], [2.21, 3.309, 22.286], [7.3, 6.88, 17.155], [3.96, 5.719, 19.08], [5.642, 5.739, 17.152], [7.459, 9.852, 22.662], [6.175, 0.462, 12.596], [8.949, 3.145, 16.884], [9.211, 4.563, 20.702], [0.379, 3.428, 15.195], [2.21, 9.812, 20.704], [5.71, 4.564, 20.703], [5.71, 1.839, 20.899], [7.462, 0.511, 19.02], [5.71, 3.31, 22.286], [7.458, 5.975, 21.186], [1.498, 1.034, 15.001], [0.292, 3.201, 18.566], [2.278, 5.563, 17.182], [2.21, 1.838, 20.896], [5.565, 4.794, 14.529], [3.959, 2.163, 22.712], [3.959, 0.723, 21.187], [5.678, 4.339, 18.628], [7.46, 7.411, 22.713], [2.208, 4.563, 20.703], [2.209, 8.559, 22.287], [0.146, 8.483, 18.241], [3.926, 3.21, 18.956], [0.458, 5.974, 21.185], [5.71, 8.56, 22.288], [0.458, 0.724, 21.186], [2.209, 7.09, 20.895], [3.959, 9.853, 22.662], [5.732, 0.479, 17.132], [4.441, 10.03, 14.696], [2.183, 9.516, 18.528], [4.002, 0.426, 19.117], [7.458, 0.724, 21.188], [3.958, 5.975, 21.185], [5.716, 9.593, 18.529], [9.116, 5.984, 17.129], [3.768, 9.675, 12.189], [3.944, 5.274, 12.599], [2.254, 2.836, 14.664], [0.226, 4.884, 12.563], [10.035, 5.107, 14.395], [2.859, 0.331, 15.488], [2.211, 2.748, 17.087], [2.251, 8.063, 17.063], [7.303, 7.245, 12.194], [3.849, 1.774, 15.47], [7.71, 0.845, 13.404], [5.426, 8.301, 14.715], [2.86, 4.647, 14.841], [7.446, 3.209, 18.86], [5.511, 8.274, 16.796], [8.743, 7.607, 11.904], [2.748, 0.097, 17.001], [6.914, 5.498, 14.43], [5.247, 1.389, 14.161]]}, "run_times": ["melt and quench of 2 cells with the learned potential PET-MAD, 64 runs (164 atoms): 2,167 to 7,486 s each on 4 vCPUs (AMD EPYC, Intel Xeon).", "r²SCAN relaxation, 128 runs (164 atoms): 135 to 988 s each on 16 vCPUs (AMD EPYC, Intel Xeon).", "HSE06 single point, 4 runs (164 atoms): 730 to 1,393 s each on 16 vCPUs (AMD EPYC, Intel Xeon)."]}